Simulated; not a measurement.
{"formula": "CaSnF6", "space_group": "R-3", "property": "point defect", "of": {"defect": "O on F's site"}, "method": {"name": "r²SCAN supercell at one k-point, searched from several starting structures in PBEsol, corrected for its size, and set against HSE06's band edges", "program": "VASP 6.6.1, with our DFT code for the band edges and the permittivity, and pydefect 0.10.1 for the correction", "known_error": "Twenty-four acceptors' levels were 0.26 eV from measured ones on average, and mostly too deep; formation energies were 0.5 eV off for Schottky and Frenkel pairs, nearly all in halides, and a like calculation of neutral oxygen vacancies was 0.8 eV off."}, "notes": ["Charges from +3 to −1 were calculated, in a supercell of 48 atoms whose images lie 10.0 Å apart. There, at one mean-value k-point, away from Γ, VASP relaxed 18 defect structures with PBEsol, and then, with r²SCAN, the best at each charge that the defect held. A relaxation stops, often at its first step in the second functional, once it is predicted to gain under 4 meV more in the first or 8 meV in the second, and that gain is counted. One that runs out of steps may have up to 50 meV left. The size correction (after Kumagai and Oba) uses a static permittivity of 4.6 to 4.9 by axis.", "The remaining notes are on the crystal's structure and ground state.", "The gap of a halide in r²SCAN is typically 25 to 35% too narrow, by our tests."], "caution": "Some of these results are doubtful; see the notes after them.", "structure": {"cell": {"a": 5.678, "c": 14.707}, "sites": [["Ca", "3a", 0, 0, 0], ["Sn", "3b", 0, 0, 0.5], ["F", "18f", 0.0237, 0.4214, 0.2442]], "relaxed_in": "r²SCAN", "starting_structure": "a calculated one from the Materials Project"}, "values": {"host_band_gap_eV": 8.15, "stable_charges": [2, 1, 0, -1], "transition_levels": [{"charges": "+2/+1", "above_valence_band_eV": 0.28, "below_conduction_band_eV": 7.87}, {"charges": "+1/0", "above_valence_band_eV": 1.99, "below_conduction_band_eV": 6.16}, {"charges": "0/-1", "above_valence_band_eV": 5.0, "below_conduction_band_eV": 3.15}], "formation_energy_with_fermi_level_at_valence_band_top_eV": {"+2": -0.09, "+1": 0.2, "0": 2.18, "-1": 7.18}, "formation_energy_with_fermi_level_in_mid_gap_eV": 2.18, "growth_for_these_energies": {"favours_the_defect": "most", "chemical_potentials_from_elements_at_0_K_eV": {"O": -1.1, "F": -2.61}, "in_equilibrium_with": ["O₂ gas at 1000 K and 1 bar", "solid CaF₂ from the Materials Project", "solid SnO₂ from the Materials Project"]}, "unpaired_electrons": {"+2": 1, "+1": 2, "0": 1, "-1": 0}, "capture_of_a_carrier": {"charge_before": -1, "captures": "hole", "zero_phonon_line_eV": 5.0, "relaxation_energy_eV": 1.66, "mean_phonon_energy_meV": 49, "huang_rhys_factor": 34.1, "classical_barrier_to_nonradiative_capture_eV": 1.67, "emission_peak_if_radiative_eV": 3.34, "emission_width_at_300_K_eV": 0.78}}, "ground_state": {"method": "r²SCAN", "program": "our DFT code", "energy_above_hull_meV_per_atom": 0, "magnetic_order": "none"}, "notes_on_the_results": {"notes": ["Aligned by the mean electrostatic potential, HSE06's valence-band top lies 1.12 eV below r²SCAN's, and its conduction-band bottom 0.32 eV above r²SCAN's, whose gap is 6.71 eV with the supercell's settings. These values leave out spin–orbit coupling, which hardly changes the ground state's gap. Unless it is said below, a deep level stays put while those edges move, so its depth changes by that edge's shift.", "At a charge of −1, it has 1 Sn at 1.90 Å and 1 Ca at 2.13 Å, where F had 1 Sn at 1.97 Å and 1 Ca at 2.25 Å. At a charge of 0, with one unpaired electron and 95% of the atoms' spin on one O, it has 1 Sn at 2.03 Å and 1 Ca at 2.36 Å, where F had 1 Sn at 1.97 Å and 1 Ca at 2.25 Å. At a charge of +1, with two unpaired electrons and 88% of the atoms' spin on one O, it has 1 Sn at 2.25 Å, 2 F at 2.34 to 2.64 Å and 1 Ca at 2.57 Å, where F had 1 Sn at 1.97 Å, 1 Ca at 2.25 Å and 1 F at 2.79 Å, and lies 0.4 Å off the site. At a charge of +2, with one unpaired electron and 75% of the atoms' spin on one O, it has 1 F at 1.36 Å, where F had 1 Sn at 1.97 Å and 1 Ca at 2.25 Å (of which 1 Ca is now 2.98 Å away and 1 Sn is now 2.37 Å away), and lies 1.5 Å off the site, and one F atom has moved 1.3 Å off its site.", "At a charge of −1 the defect can capture a hole from the valence-band top, which frees 5.00 eV. The atoms then move, by 3.5 amu^½ Å in mass-weighted distance, and give 1.66 eV to phonons, so the emission peaks at 3.34 eV. Of that relaxation, 0.65 eV is the correction for the cell's size, mostly for the ions' polarisation beyond it. The motion and its forces are only those within the cell. By the forces that set off that motion, the phonons' mean energy is 49 meV, and so the Huang–Rhys factor is 34. That makes the band 0.67 eV wide at half its height in the cold, and 0.78 eV at 300 K. The two states' parabolas cross 1.7 eV up, which is the classical barrier to capture without light. Any error in HSE06's gap passes into these energies. Stiff modes rule the phonons' mean energy, so the Huang–Rhys factor is a lower bound. The hole is taken from its band's edge, though by this method it first traps itself in this crystal, by 1.93 eV, which would lower the zero-phonon line by as much. In our tests in GaN, this method's emission peaks were 0.15 to 0.9 eV too low.", "At a charge of +3 and +2 at least one starting structure didn't settle, or rearranged the whole cell, and is left out. That near the valence-band top, and at so high a charge, (+2/+1) may not lie in the gap at all, given the error of the correction for the cell's size.", "With the Fermi level at the valence-band top, the formation energy is 2.57 eV at a charge of +3. By these runs that charge is never stable, and in a larger cell the defect may not keep it.", "F₂ and O₂ are taken as no richer than at 1000 K and 1 bar, and all else is at 0 K. With the Fermi level less than 0.04 eV above the valence-band top, or less than 0.96 eV below the conduction-band bottom, its energy is below zero, so it would form until it had pushed the Fermi level back.", "The size correction reaches 1.8 eV, so the energy at a charge of +2 is less sure. The level (+2/+1) lies inside r²SCAN's own valence band, and would leave the gap if it moved with that edge to HSE06's. By this method, the last hole at a charge of +2 and +1 is bound hardly more deeply, if at all, than one that traps itself in the perfect crystal, which gains 1.93 eV with its self-interaction avoided. So it may belong or pass to the host, and those charges may not be stable. Each charge's spin was chosen at a k-point that splits degenerate levels, and in PBEsol unless another came close there, so a higher one may be the true one. Only the nearest neighbours are listed, so longer bonds may be left out. HSE06 often makes so wide a gap too narrow, by a few tenths of an eV or, in the widest, by over 2 eV, so levels may lie further from one edge or both than is given, and one just inside the true gap may be missed. The edges' error also passes into the formation energies of charged states, and of those with a shallow or localised carrier."]}, "run_times": {"this_property": ["Our DFT code, r²SCAN single point (8 atoms, 4×4×4 k-mesh): 5 s on 4 vCPUs (AMD EPYC).", "Our DFT code, HSE06 single point (8 atoms, 50 k-points): 15 s on 16 vCPUs (AMD EPYC).", "Our DFT code, r²SCAN single point with band energies (8 atoms, 5×5×5 k-mesh, bands at 4 k-points): 6 s on 4 vCPUs (AMD EPYC).", "Our DFT code, r²SCAN DFPT Γ-point phonons, permittivity and Born charges with their ground state (8 atoms, 4×4×4 k-mesh, further k-points of its own for the field's response): 10 s on 16 vCPUs (AMD EPYC).", "pydefect, finite-size charge corrections, 21 runs: 2 to 3 s each on 4 vCPUs (AMD EPYC), summing to 53 s.", "Its runs, timed or not, include those on the perfect crystal, and any on an element, but not those behind its hull of competing phases."]}}